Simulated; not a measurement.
{"formula": "KSc2F7", "space_group": "Cmmm", "property": "Bader charges", "method": {"name": "r²SCAN, with Bader's analysis of the density", "program": "our DFT code", "known_error": "In our tests on over 100 crystals, our DFT code's and VASP's mean charges of an element differed by 0.01 e in the median, and by about 0.3 e at most, in perchlorates, where our DFT code's match a calculation with all the electrons."}, "notes": ["A Bader charge is not an oxidation state: in a salt it's usually smaller, and in an alloy it also counts how the atoms share the space.", "Our own script averages the atoms' charges, and gives any maximum of the density on a bond between two like atoms of a non-metal or metalloid to those atoms.", "The remaining notes are on the crystal's structure and ground state.", "The gap of a halide in r²SCAN is typically 25 to 35% too narrow, by our tests."], "structure": {"cell": {"a": 6.525, "b": 10.59, "c": 4.043}, "sites": [["K", "2a", 0, 0, 0], ["Sc", "4j", 0, 0.3068, 0.5], ["F", "2c", 0.5, 0, 0.5], ["F", "4i", 0, 0.2968, 0], ["F", "8q", 0.1893, 0.1444, 0.5]], "relaxed_in": "r²SCAN", "starting_structure": "a calculated one from the Materials Project"}, "values": {"mean_charges_e": {"K": 0.92, "Sc": 2.27, "F": -0.78}, "mean_basin_volumes_Å3": {"K": 20.0, "Sc": 7.9, "F": 14.6}}, "ground_state": {"method": "r²SCAN", "program": "our DFT code", "energy_above_hull_meV_per_atom": 0, "magnetic_order": "none"}, "run_times": {"this_property": ["Our DFT code, r²SCAN single point with Bader charges (10 atoms, 288 k-points): 7 s on 4 vCPUs (AMD EPYC)."]}}